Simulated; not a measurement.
{"formula": "FePt2Sn4", "space_group": "R-3m", "property": "altermagnetism and spin splitting", "method": {"name": "r²SCAN", "program": "dft", "known_error": "Its classing of a given order agreed with a second analysis for all 137 antiferromagnets in our tests, so it is as sure as the calculated order and structure."}, "notes": ["The values leave out spin–orbit coupling.", "The remaining notes are on the crystal's structure and ground state.", "r²SCAN puts the magnetic metals Cr, Fe and Co too low in energy beside many of their compounds, so one that has been made can seem unstable, most of all where that element is among its competing phases.", "r²SCAN can give a metal moments that are too large, or that the real one lacks, and can choose the wrong order."], "caution": "The crystal's structure or ground state is in some doubt; see the notes after the results.", "structure": {"cell": {"a": 4.325, "c": 27.168}, "sites": [["Fe", "3a", 0, 0, 0], ["Pt", "6c", 0, 0, 0.0949], ["Sn", "6c", 0, 0, 0.2011], ["Sn", "6c", 0, 0, 0.3791]], "relaxed_in": "r²SCAN", "starting_structure": "a calculated one from the Alexandria database"}, "values": {"is_altermagnet": false, "largest_spin_moment_within_a_sphere_μB": 2.87}, "ground_state": {"method": "r²SCAN", "program": "dft", "energy_above_hull_meV_per_atom": 51, "magnetic_order": "antiferromagnetic"}, "notes_on_the_results": {"notes": ["In the calculated order, spins are opposed in 2/3 of the Fe–Fe pairs at 4.33 Å. The real crystal's pattern can be another.", "It isn't an altermagnet, since a translation takes one spin's atoms to the other's, which makes the two spins' bands the same at every k-point. None of the orders that were searched is one.", "The remaining notes are on the crystal's structure and ground state.", "In its magnetic order, a distortion strains the crystal by up to 0.3% and shifts atoms by up to 0.01 Å, which is averaged out in the structure that is given."]}}